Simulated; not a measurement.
{"formula": "Sc2PdCu", "space_group": "P4/mmm", "property": "surface energy and work function", "of": {"face": "(0 0 1)", "termination": "half a plane of Pd, with Sc at 1.66 Å beneath it as cut"}, "method": {"name": "r²SCAN on a slab", "program": "dft", "known_error": "In our r²SCAN tests, work functions were 0.2 eV too low on average and up to 0.7 (37 faces of 16 crystals), and five elements' mean surface energies within 21% of measurement; compounds' are untested."}, "notes": ["The surface stress is rough: in our test on one face of a metal, it went from 0.8 to 1.9 N/m with the mesh and the thickness.", "The cut leaves half of one plane on each side, and a face that ends in a whole plane can have very different values.", "The cut breaks 37.5 Sc–Pd (2.85 Å), 9.4 Pd–Cu (3.27 Å), 9.4 Pd–Pd (3.26 Å) and 9.4 Sc–Sc (3.33 Å) bonds per nm², for the two new faces together.", "The slab is bare and stoichiometric. A learned potential (PET-OMat) chose its cut and starting positions, from which r²SCAN relaxed it. A reconstruction may have been missed, and no other thickness was tried."], "values": {"surface_energy_J_per_m2": 1.62, "work_function_eV": 3.97, "tensile_surface_stress_averaged_over_directions_N_per_m": 0.4, "outer_atoms_move_out_from_slab_middle_A": {"Pd": -0.33}}, "structure": {"cell": {"a": 3.265, "c": 6.534}, "sites": [["Sc", "2g", 0, 0, 0.2548], ["Pd", "1c", 0.5, 0.5, 0], ["Cu", "1d", 0.5, 0.5, 0.5]], "relaxed_in": "r²SCAN", "starting_structure": "a calculated one from the Alexandria database", "slab": {"atoms": 16, "thickness_A": 13.1, "surface_cell": {"a": 3.26, "b": 6.53, "gamma": 90.0}}}, "ground_state": {"method": "r²SCAN", "program": "dft", "energy_above_hull_meV_per_atom": 2, "magnetic_order": "none"}, "notes_on_the_results": {"notes": ["Another cut of this face gives 1.73 J/m², as the mean of its two sides.", "Another cut of this face gives 1.63 J/m², as the mean of its two sides."]}, "run_times": {"this_property": ["The learned potential PET-OMat, first guess at the structure, which DFT may not use (4 atoms): 9 s on 4 vCPUs (AMD EPYC).", "The learned potential PET-OMat, screening and relaxations of candidate slabs, 4 runs (at most 112 atoms): from 22 s (1 face) to 2.0 min (14 faces) on 16 vCPUs (AMD EPYC), summing to 3.4 min.", "r²SCAN relaxation in a fixed cell, 4 runs (cell with vacuum, 4 steps): from 25 s (16 atoms, 72 k-points) to 78 s (40 atoms, 36 k-points) on 16 vCPUs (Intel Xeon), summing to 3.3 min.", "r²SCAN relaxation in a fixed cell, 2 runs (8 atoms, 144 k-points, cell with vacuum): 50 s (4 steps) and 57 s (5 steps) on 4 vCPUs (Intel Xeon).", "r²SCAN single point, 5 runs: from 11 s (8 atoms, 1,530 k-points) to 1.9 min (28 atoms, 102 k-points, cell with vacuum) on 16 vCPUs, summing to 5.2 min.", "r²SCAN single point, 6 runs: from 25 s (4 atoms, 2,890 k-points) to 59 s (8 atoms, 1,700 k-points) on 4 vCPUs (Intel Xeon), summing to 4.5 min.", "Together these used 3.6 vCPU-hours.", "These runs were for 6 cuts of its faces together."]}}